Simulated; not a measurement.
{"formula": "MoNi2", "space_group": "Immm", "property": "electric field gradients and quadrupole couplings", "method": {"name": "r²SCAN", "program": "our DFT code", "known_error": "In our tests on 74 crystals, 83 quadrupole couplings of various elements lay typically 10% from the measured ones, and within 25% four times in five, though small ones can be far off."}, "notes": ["The gradients are for atoms at rest. Vzz is the tensor's principal value of largest size. A coupling is the size of eQVzz/h, for the isotope's tabulated quadrupole moment Q (Stone, IAEA, INDC(NDS)-0833, 2021).", "The gradient at Ni is less sure than the known error says. In our repeats of gradients over 0.3 × 10²¹ V/m² that passed our other checks, our DFT code's and VASP's sizes differed by over a quarter at 17 of 48 sites of Ni and 12 of 44 of Ir, against 4% of all others."], "caution": "Some of these results are doubtful; see the notes after them.", "structure": {"cell": {"a": 2.597, "b": 3.635, "c": 7.64}, "sites": [["Mo", "2a", 0, 0, 0], ["Ni", "4i", 0, 0, 0.3305]], "relaxed_in": "r²SCAN", "starting_structure": "a calculated one from the Materials Project"}, "values": {"sites": {"Mo": {"Vzz_1e21_V_per_m2": -1.56, "asymmetry": 0.62, "Vzz_axis": "along b", "isotope": "95Mo", "quadrupole_coupling_size_MHz": 0.832, "highest_NQR_line_MHz": 0.234}, "Ni": {"Vzz_1e21_V_per_m2": 3.13, "asymmetry": 0.85, "isotope": "61Ni", "quadrupole_coupling_size_MHz": 12.3, "highest_NQR_line_MHz": 6.84}}}, "ground_state": {"method": "r²SCAN", "program": "our DFT code", "energy_above_hull_meV_per_atom": 6, "magnetic_order": "none"}, "notes_on_the_results": {"notes": ["By Löwdin's projections, Mo's d orbitals hold 5.43 electrons, and dxy + dx²−y² − (dxz + dyz)/2 − dz² is +0.03, with z along the axis of Vzz. These counts move charge from anions to cations, so they compare only between sites with like neighbours, and to about 0.03 electron. A positive imbalance makes Vzz more positive, but uneven p orbitals, which aren't counted, often outweigh it.", "At Ni, a coarser mesh of k-points may change the gradient by up to a quarter, or by 0.04 × 10²¹ V/m² where it is small.", "Where the asymmetry is near 1, Vzz's sign and axis say little."]}, "run_times": {"this_property": ["Our DFT code, r²SCAN single point with electric field gradients (3 atoms, 30,375 k-points): 21 s on 16 vCPUs (AMD EPYC).", "Our DFT code, r²SCAN single point with electric field gradients (3 atoms, 11,664 k-points): 28 s on 4 vCPUs (AMD EPYC).", "Our DFT code, r²SCAN single point (3 atoms, 6,000 k-points): 23 s on 4 vCPUs (AMD EPYC).", "Together these used 9.0 vCPU-minutes."]}}